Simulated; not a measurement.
{"formula": "KCuScCl6", "space_group": "C2", "property": "relaxed structure and formation energy", "method": {"name": "r²SCAN+rVV10", "program": "dft"}, "notes": ["A learned potential took the relaxation's first steps, and DFT finished it. No distortion of lower symmetry was looked for, except any that an order of spins or orbitals brings, so the crystal may be unstable against one.", "The hull is built from a list of measured and predicted phases of these elements, in the same method. Most of those were relaxed by a learned potential and then loosely by DFT, which in a few left the potential's cell as it was.", "In our tests the cohesive energies of 22 transition metals missed by 0.4 eV per atom on average, and a compound carries its elements' errors in proportion.", "A label such as Cl1 counts that element's sites, in the structure's order.", "The formation energy is relative to bcc K, fcc Cu, hcp Sc (ferromagnetic in r²SCAN+rVV10, unlike the real metal; the moments lower that metal by about 40 meV per Sc atom) and Cl₂ molecules.", "Our list of phases has no other structure of this formula, so none was compared.", "Without a U, the gap in r²SCAN+rVV10 of a compound with moments on an open d shell can be several times too narrow.", "r²SCAN+rVV10 can choose the wrong magnetic order, or give one to a crystal that really has none."], "caution": "Some of these results are doubtful; see the notes after them.", "values": {"formation_energy_eV_per_atom": -1.888, "energy_above_hull_meV_per_atom": 27, "cohesive_energy_eV_per_atom": 3.79, "band_gap_eV": 1.12, "gap_is_direct": false, "least_direct_gap_eV": 1.18, "density_g_per_cm3": 2.52, "volume_Å3_per_atom": 26.38, "magnetic_order": "ferromagnetic", "kind_of_order_is_decided_in_this_method": false, "net_moment_μB_per_formula_unit": 1.0, "dimensions_of_bonding": 3, "is_polar": true, "nearest_neighbours_Å": {"Cu–Cl": 2.29, "Sc–Cl": 2.41, "K–Cl": 3.07}, "neighbours": {"K": "6 Cl (2 at 3.07, 2 at 3.08 and 2 at 3.10 Å) [KCl₆ octahedron, angles 79 to 113°]", "Cu": "6 Cl (2 at 2.29, 2 at 2.31 and 2 at 2.83 Å) [CuCl₆ octahedron, uneven bonds, angles 81 to 100°]", "Sc": "6 Cl (2 at 2.41, 2 at 2.53 and 2 at 2.54 Å) [ScCl₆ octahedron, angles 77 to 107°]", "Cl1": "1 Cu at 2.29 Å, 1 Sc at 2.54 Å (Cu–Cl–Sc 98°) and 1 K at 3.07 Å", "Cl2": "1 Sc at 2.41 Å, 1 Cu at 2.83 Å and 1 K at 3.10 Å", "Cl3": "1 Cu at 2.31 Å, 1 Sc at 2.53 Å (Cu–Cl–Sc 101°) and 1 K at 3.08 Å"}, "shortest_distances_of_other_pairs_Å": {"Cu–Sc": 3.65}, "lowest_mixture_of_other_formulas": [{"formula": "K3ScCl6", "space_group": "P2_1/c", "share_of_atoms": 0.37, "formation_energy_eV_per_atom": -2.438, "structure_is_from": "the Materials Project"}, {"formula": "CuCl2", "space_group": "C2/m", "share_of_atoms": 0.333, "formation_energy_eV_per_atom": -0.804, "structure_is_from": "the Materials Project"}, {"formula": "ScCl3", "space_group": "R-3", "share_of_atoms": 0.296, "formation_energy_eV_per_atom": -2.51, "structure_is_from": "the Materials Project"}], "energy_above_that_mixture_meV_per_atom": 27}, "structure": {"cell": {"a": 6.709, "b": 10.586, "c": 6.713, "beta": 95.1}, "sites": [["K", "2a", 0, 0, 0], ["Cu", "2b", 0, 0.3111, 0.5], ["Sc", "2b", 0, 0.6557, 0.5], ["Cl", "4c", 0.1194, 0.4676, 0.714], ["Cl", "4c", 0.1771, 0.7911, 0.7434], ["Cl", "4c", 0.1854, 0.1605, 0.6821]], "relaxed_in": "r²SCAN+rVV10", "before_relaxation": {"source": "a calculated one from the Alexandria database", "space_group": "C2", "cell": {"a": 6.908, "b": 10.728, "c": 6.971, "beta": 95.46}, "sites": [["K", "2a", 0, 0, 0], ["Cu", "2b", 0, 0.3112, 0.5], ["Sc", "2b", 0, 0.6566, 0.5], ["Cl", "4c", 0.1128, 0.4675, 0.7085], ["Cl", "4c", 0.1671, 0.788, 0.7416], ["Cl", "4c", 0.187, 0.1617, 0.6713]]}}, "notes_on_the_results": {"notes": ["Another state ties with parallel spins, which are shown by convention.", "The lowest orders that were compared lie within 1 meV per magnetic atom of each other, so in this method the crystal would order only below about 10 K, if at all, unless other pairs of spins couple more strongly.", "Through its 6 Cl, Cu shares edges with 3 Sc. Through its 6 Cl, Sc shares edges with 3 Cu. That count leaves out K.", "The magnetic order is undecided, since the lowest states are too close to rank with confidence.", "The gap depends on the order: in r²SCAN+rVV10 and on the same k-points, another state, with opposed spins and no net moment, has a gap that is 0.07 eV wider.", "The band gap is indirect, from the zone-boundary point k = (0, 0, 0.5) to the zone-boundary point k = (0, 1, 0.5). Both edges of the gap belong to the minority spin. The least direct gap within one spin lies at the zone-boundary point k = (0, 1, 0.5). Here k is in the reciprocal axes of the conventional cell."], "on_the_method": {"known_error": "On compounds with a large volume per atom in our tests, it missed measured formation enthalpies by 0.06 eV per atom and volumes by 1.7% on average. Its competing phases and elements may have used any of our builds. Put on one zero, their energies agreed within 0.13 meV per atom in nine of ten, but about one magnetic run in fifty ended in another state."}}, "run_times": {"relaxation_and_ground_state": ["The learned potential PET-MAD, first guess at the structure, which DFT may not use (9 atoms): 12 s on 4 vCPUs (AMD EPYC).", "r²SCAN+rVV10 single point, 10 runs: from 11 s (9 atoms, 30 k-points, light settings) to 29 s (18 atoms, 15 k-points, spin-polarised, light settings) on 4 vCPUs (Intel Xeon), summing to 3.3 min.", "r²SCAN+rVV10 single point, 5 runs (spin-polarised): from 11 s (18 atoms, 18 k-points, light settings) to 41 s (18 atoms, 96 k-points) on 16 vCPUs (Intel Xeon), summing to 1.8 min.", "r²SCAN+rVV10 relaxation (9 atoms, 45 k-points, spin-polarised, 7 steps): 12 s on 16 vCPUs (AMD EPYC).", "r²SCAN+rVV10 single point with band energies, 2 runs (9 atoms, 192 k-points, spin-polarised): 37 s (bands at 29 k-points) and 45 s (bands at 88 k-points) on 16 vCPUs (Intel Xeon).", "Together these used 67 vCPU-minutes."]}}